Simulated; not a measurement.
{"guest": "As", "face": "NbSi₂(10-12)", "about": "As in place of Si, from the face inwards. That bears on whether it gathers at the face of a growing film of NbSi2, or is buried in it. The face was cut from the crystal with a = 4.81, c = 6.61 Å, with Si outermost.", "method": "Plane-wave PAW DFT in VASP 6.6.1, with its usual datasets at 450 eV. rev-vdW-DF2 made the structures, from the proposals of the learned potential PET-MAD. RPBE, BEEF-vdW and r²SCAN+rVV10 are single points on those, with all lengths scaled to each one's own lattice. The face is an ideal one, in a small cell with no other defect, and energies are electronic unless they say otherwise. The slab is Nb24Si52, 10.2 Å thick with its lowest 24 atoms held, in a cell of 1.02 nm² by 23.9 Å. Its k-mesh is 2×2 shifted for structures and 4×3 shifted for energies, which are extrapolated from a Gaussian smearing of 0.2 eV, and have a dipole correction. The slab's runs have no spin, and each state was tested for a magnet from one start in rev-vdW-DF2. As the clean slab relaxed, an atom moved by 0.39 Å from the ideal cut. Against rev-vdW-DF2's, lengths are +0.5% in RPBE, +0.0% in BEEF-vdW, -0.4% in r²SCAN+rVV10. The guest is counted from AsH3 less 3/2 H2, in the gas, and the atom that it replaces from solid Si, which needn't be in equilibrium with this compound.", "search": "One Si atom was replaced in each of 4 of its planes. At each site, PET-MAD relaxed 32 starts up to 1.5 Å off the site, and DFT the lowest one or two that stayed within 2.4 Å of it and left the other atoms on theirs. Any structure in which whole planes of the film had slid was set aside, even if lower, since these values are for the unfaulted film. The guest may be lower between the atoms, on top of the face, or where a neighbour has filled the site, none of which is sought here, and nor is any barrier.", "known_errors": ["Our check against measurements, mostly quoted ones, had only lone atoms in pure metals, with no halogen and only two on a lattice site. It added the interstitials' zero-point energies. For the deepest H's energy against the enthalpy of solution in the bulk, in 14 cases (H), rev-vdW-DF2 was off by a mean 0.11 eV (24% of their mean size), and by 21% in the changes between them, which met our mark. The first figure is 42% in RPBE, 52% in BEEF-vdW and 23% in r²SCAN+rVV10. For the face's state against the deepest, beside the enthalpy of segregation, in 15 cases (C, S, Si and H), rev-vdW-DF2 was off by a mean 0.29 eV (23% of their mean size), and by 56% in the changes between them, which missed our mark. The first figure is 25% in RPBE, 25% in BEEF-vdW and 30% in r²SCAN+rVV10. Those on a lattice site were off by 0.70 eV (50%) and 0.75 eV (79%), against measurements that we had marked beforehand as weak.", "In random samples, the differences between a case's states and tops moved by a mean 0.01 eV (1% of their mean size) and at most 0.10 eV, in 174 cases, with two more k-points each way in rev-vdW-DF2. Lone atoms' formation energies then moved by a mean 0.01 eV (1% of their mean size) and at most 0.14 eV, in 171 cases. The Bader charges' grid wasn't tested.", "Our DFT code, a second code with its own datasets, differed on the energies between states and tops by a mean 0.02 eV (1% of their mean size) and at most 0.14 eV, in 122 cases, and in r²SCAN+rVV10 by a mean 0.02 eV (1% of their mean size) and at most 0.15 eV, in 122 cases. It didn't repeat the formation energies.", "On lattice sites, a larger slab moved those differences in rev-vdW-DF2 by a mean 0.11 eV (13% of their mean size) and at most 0.53 eV, in 18 cases, and the formation energies by a mean 0.09 eV (5% of their mean size) and at most 0.59 eV, in 20 cases.", "Between the atoms, a larger slab moved those differences in rev-vdW-DF2 by a mean 0.08 eV (4% of their mean size) and at most 0.37 eV, in 9 cases, and the formation energies by a mean 0.05 eV (4% of their mean size) and at most 0.20 eV, in 9 cases.", "With three times the starts, on the same potential, 1 of 119 states and 1 of 15 tops were new or over 0.05 eV lower."], "sites": [{"site_under_the_outermost_atoms_Å": 0.0, "the_guest_lies": "in the site", "formation_energy_eV": {"rev-vdW-DF2": -1.65, "RPBE": -1.19, "BEEF-vdW": -1.55, "r²SCAN+rVV10": -1.59, "range": "0.46 eV, 31% of their mean size", "signs": "agree"}, "energy_over_that_at_4.1_Å_eV": {"rev-vdW-DF2": -1.08, "RPBE": -1.18, "BEEF-vdW": -1.21, "r²SCAN+rVV10": -1.18, "range": "0.13 eV, 11% of their mean size", "signs": "agree"}, "in_rev-vdW-DF2": {"move_off_the_site_Å": 0.14, "height_over_the_clean_face's_outermost_atoms_Å": 0.14, "nearest_neighbours_Å": {"Si": [2.6, 2.61], "Nb": [2.7, 2.7, 2.72]}, "bader_charge_e": -0.65, "largest_move_of_a_film_atom_Å": 0.05, "it_and_its_neighbours_Å": "As 0.00 0.00 0.14; Si -0.03 2.07 -1.43; Si -1.24 -1.07 -1.90; Nb 2.39 0.90 -0.75; Nb 1.18 -2.05 -1.17; Nb -2.41 0.90 -0.75"}}, {"site_under_the_outermost_atoms_Å": 0.4, "the_guest_lies": "in the site", "formation_energy_eV": {"rev-vdW-DF2": -1.65, "RPBE": -1.19, "BEEF-vdW": -1.56, "r²SCAN+rVV10": -1.58, "range": "0.46 eV, 31% of their mean size", "signs": "agree"}, "energy_over_that_at_4.1_Å_eV": {"rev-vdW-DF2": -1.08, "RPBE": -1.18, "BEEF-vdW": -1.22, "r²SCAN+rVV10": -1.18, "range": "0.14 eV, 12% of their mean size", "signs": "agree"}, "in_rev-vdW-DF2": {"move_off_the_site_Å": 0.18, "height_over_the_clean_face's_outermost_atoms_Å": -0.21, "nearest_neighbours_Å": {"Si": [2.57, 2.63], "Nb": [2.71, 2.78, 2.8]}, "bader_charge_e": -0.64, "largest_move_of_a_film_atom_Å": 0.06, "it_and_its_neighbours_Å": "As 0.00 0.00 -0.21; Si 1.15 -0.89 -2.34; Si -0.02 2.03 -1.88; Nb -1.23 -2.00 -1.56; Nb 2.39 1.05 -1.18; Nb -2.41 1.05 -1.18"}}, {"site_under_the_outermost_atoms_Å": 1.9, "the_guest_lies": "in the site", "formation_energy_eV": {"rev-vdW-DF2": -0.66, "RPBE": -0.1, "BEEF-vdW": -0.43, "r²SCAN+rVV10": -0.49, "range": "0.56 eV, 133% of their mean size", "signs": "agree"}, "energy_over_that_at_4.1_Å_eV": {"rev-vdW-DF2": -0.1, "RPBE": -0.09, "BEEF-vdW": -0.09, "r²SCAN+rVV10": -0.09, "range": "0.01 eV, of values near zero", "signs": "agree"}, "in_rev-vdW-DF2": {"move_off_the_site_Å": 0.1, "height_over_the_clean_face's_outermost_atoms_Å": -1.81, "nearest_neighbours_Å": {"Si": [2.54, 2.64, 2.67, 2.95, 2.97], "Nb": [2.57, 2.67, 2.68, 2.69, 2.99]}, "bader_charge_e": -0.77, "largest_move_of_a_film_atom_Å": 0.23, "it_and_its_neighbours_Å": "As 0.00 0.00 -1.81; Si 1.22 1.18 0.09; Nb -1.21 2.00 -0.76; Si 0.15 -2.16 -0.29; Si -1.19 -1.89 -3.28; Nb 2.40 -0.97 -1.17; Nb -2.42 -0.98 -1.19; Nb 1.20 -0.71 -4.12; Si 2.43 1.27 -2.91; Si -2.46 1.27 -2.90; Nb 0.00 2.30 -3.73"}}, {"site_under_the_outermost_atoms_Å": 4.1, "the_guest_lies": "in the site", "formation_energy_eV": {"rev-vdW-DF2": -0.57, "RPBE": -0.01, "BEEF-vdW": -0.34, "r²SCAN+rVV10": -0.4, "range": "0.56 eV, 170% of their mean size", "signs": "too near zero to tell"}, "in_rev-vdW-DF2": {"move_off_the_site_Å": 0.01, "height_over_the_clean_face's_outermost_atoms_Å": -4.13, "nearest_neighbours_Å": {"Nb": [2.58, 2.63, 2.72, 2.74, 2.85], "Si": [2.65, 2.66, 2.72, 2.89, 2.89]}, "bader_charge_e": -0.7, "largest_move_of_a_film_atom_Å": 0.09, "it_and_its_neighbours_Å": "As 0.00 0.00 -4.13; Nb -0.07 0.22 -1.56; Nb -1.26 -0.87 -6.27; Si 0.02 2.49 -3.23; Si 1.19 -1.95 -5.50; Si 2.35 1.06 -4.99; Nb 2.33 -1.12 -3.28; Nb -0.05 2.13 -5.85; Nb -2.47 -1.12 -3.28; Si -2.56 1.04 -4.98; Si -0.14 -2.28 -2.36"}}], "run_times": ["rev-vdW-DF2 single points on a crystal at several volumes in VASP, 2 runs (2 to 9 atoms): 395 to 774 s each on 16 vCPUs (AMD EPYC).", "RPBE single points on a crystal at several volumes in VASP, 2 runs (2 to 9 atoms): 23 to 153 s each on 16 vCPUs (AMD EPYC).", "BEEF-vdW single points on a crystal at several volumes in VASP, 2 runs (2 to 9 atoms): 395 to 795 s each on 16 vCPUs (AMD EPYC).", "r²SCAN+rVV10 single points on a crystal at several volumes in VASP, 2 runs (2 to 9 atoms): 367 to 637 s each on 16 vCPUs (AMD EPYC).", "a search with the learned potential PET-MAD, 5 runs (76 atoms): 53 to 109 s each on 16 vCPUs (AMD EPYC, Intel Xeon).", "rev-vdW-DF2 relaxation of a slab in VASP, with the learned potential PET-MAD choosing the steps, 6 runs (76 atoms): 708 to 1,048 s each on 16 vCPUs (AMD EPYC, Intel Xeon).", "rev-vdW-DF2 single point on a slab in VASP, with Bader's charges by critic2, 5 runs (76 atoms): 550 to 866 s each on 16 vCPUs (AMD EPYC, Intel Xeon).", "RPBE, BEEF-vdW and r²SCAN+rVV10 single points on a slab in VASP, 5 runs (76 atoms): 3,199 to 5,394 s each on 16 vCPUs (AMD EPYC, Intel Xeon).", "rev-vdW-DF2 test for spin in VASP, 5 runs (76 atoms): 737 to 1,444 s each on 16 vCPUs (AMD EPYC, Intel Xeon).", "rev-vdW-DF2 relaxation of a molecule, and its single points in four functionals, in VASP, 2 runs (2 to 4 atoms): 132 to 254 s each on 16 vCPUs (AMD EPYC)."]}